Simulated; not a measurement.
{"formula": "Sc6Si2Bi", "space_group": "Immm", "property": "relaxed structure and formation energy", "method": {"name": "r²SCAN", "program": "our DFT code", "known_error": "On alloys and other crystals with few anions or none in our tests, it missed measured formation enthalpies by 0.05 eV per atom and volumes by 1.5% on average. Its competing phases and elements may have used any of our builds. Put on one zero, their energies agreed within 0.13 meV per atom in nine of ten, but about one magnetic run in fifty ended in another state."}, "notes": ["A learned potential took the relaxation's first steps, and DFT finished it. No distortion of lower symmetry was looked for, except any that an order of spins or orbitals brings, so the crystal may be unstable against one.", "The values with spin–orbit coupling rest on a further run, with no atom moved and the spins started along c. All the others leave it out. In our tests on six compounds, our DFT code and VASP differed by 0.01 eV per atom on average in the coupling's effect on the formation energy.", "The hull is built from a list of measured and predicted phases of these elements, in the same method. Most of those were relaxed by a learned potential and then loosely by DFT, which in a few left the potential's cell as it was.", "In our tests the cohesive energies of 22 transition metals missed by 0.4 eV per atom on average, and a compound carries its elements' errors in proportion.", "Without spin–orbit coupling, which lowers free atoms of Tl, Pb, Bi and Po, the cohesive energy is too high.", "The states at the Fermi level are averaged over about 0.1 eV.", "A label such as Sc1 counts that element's sites, in the structure's order.", "The formation energy is relative to hcp Sc (ferromagnetic in r²SCAN, unlike the real metal; the moments lower that metal by about 40 meV per Sc atom), diamond Si and rhombohedral Bi.", "Our list of phases has no other structure of this formula, so none was compared.", "r²SCAN can give a metal moments that are too large, or that the real one lacks, and can choose the wrong order."], "values": {"formation_energy_eV_per_atom": -0.615, "energy_above_hull_meV_per_atom": 85, "cohesive_energy_eV_per_atom": 4.59, "band_gap_eV": 0.0, "states_at_fermi_level_per_eV_per_atom": 0.67, "unenhanced_sommerfeld_coefficient_mJ_per_K2_per_mol_of_atoms": 1.59, "density_g_per_cm3": 4.57, "volume_Å3_per_atom": 21.61, "magnetic_order": "antiferromagnetic", "kind_of_order_is_decided_in_this_method": true, "net_moment_μB_per_formula_unit": 0.0, "formation_energy_with_spin_orbit_eV_per_atom": -0.603, "band_gap_with_spin_orbit_eV": 0.0, "states_at_fermi_level_with_spin_orbit_per_eV_per_atom": 0.67, "dimensions_of_bonding": 3, "is_polar": false, "nearest_neighbours_Å": {"Si–Si": 2.4, "Sc–Si": 2.68, "Sc–Bi": 3.03}, "neighbours": {"Sc1": "2 Si at 2.80 and 2.93 Å, 2 Bi at 3.07 and 3.18 Å and 8 Sc at 3.20 to 3.48 Å", "Sc2": "3 Si (1 at 2.68 and 2 at 2.78 Å), 1 Bi at 3.15 Å and 10 Sc at 3.20 to 3.66 Å", "Sc3": "3 Si (2 at 2.82 and 1 at 2.91 Å), 2 Bi at 3.03 and 3.31 Å and 10 Sc at 3.29 to 3.74 Å", "Si1": "1 Si at 2.42 Å, 8 Sc (4 at 2.78, 2 at 2.80 and 2 at 2.91 Å) and 1 Bi at 3.25 Å", "Si2": "1 Si at 2.40 Å and 8 Sc (2 at 2.68, 4 at 2.82 and 2 at 2.93 Å)", "Bi1": "12 Sc (4 at 3.15, 4 at 3.18 and 4 at 3.31 Å) [icosahedron]", "Bi2": "8 Sc (4 at 3.03 and 4 at 3.07 Å) and 2 Si at 3.25 Å"}, "lowest_mixture_of_other_formulas": [{"formula": "Sc5Si3", "space_group": "P6_3/mcm", "share_of_atoms": 0.593, "formation_energy_eV_per_atom": -0.81, "structure_is_from": "the Materials Project"}, {"formula": "Sc2Bi", "space_group": "P4/nmm", "share_of_atoms": 0.333, "formation_energy_eV_per_atom": -0.66, "structure_is_by_analogy": true}, {"formula": "Sc", "share_of_atoms": 0.074}], "energy_above_that_mixture_meV_per_atom": 85}, "structure": {"cell": {"a": 8.705, "b": 8.93, "c": 10.01}, "sites": [["Sc", "8l", 0, 0.2903, 0.2431], ["Sc", "8m", 0.2016, 0, 0.1784], ["Sc", "8n", 0.2853, 0.3053, 0], ["Si", "4g", 0, 0.1355, 0], ["Si", "4i", 0, 0, 0.3803], ["Bi", "2b", 0, 0.5, 0.5], ["Bi", "2d", 0.5, 0, 0.5]], "relaxed_in": "r²SCAN", "before_relaxation": {"source": "a calculated one from the Alexandria database", "space_group": "Immm", "cell": {"a": 8.795, "b": 8.968, "c": 9.886}, "sites": [["Sc", "8l", 0, 0.2878, 0.2446], ["Sc", "8m", 0.1999, 0, 0.1783], ["Sc", "8n", 0.2825, 0.3113, 0], ["Si", "4g", 0, 0.1366, 0], ["Si", "4i", 0, 0, 0.3802], ["Bi", "2b", 0, 0.5, 0.5], ["Bi", "2d", 0.5, 0, 0.5]]}}, "run_times": {"relaxation_and_ground_state": ["The learned potential PET-MAD, first guess at the structure, which DFT may not use (18 atoms): 8 s on 4 vCPUs (Intel Xeon).", "Our DFT code, r²SCAN single point, 2 runs (18 atoms): 26 s (5×5×5 k-mesh, light settings) and 49 s (3×3×3 k-mesh, spin-polarised) on 4 vCPUs (Intel Xeon).", "Our DFT code, r²SCAN single point, 22 runs (spin-polarised): from 15 s to 2.6 min (both of those: 18 atoms, 5×5×5 k-mesh, light settings) on 16 vCPUs, summing to 18 min.", "Our DFT code, r²SCAN relaxation, 2 runs (spin-polarised): 33 s (36 atoms, 54 k-points, 5 steps) and 35 s (18 atoms, 108 k-points, 7 steps) on 16 vCPUs (AMD EPYC).", "Our DFT code, r²SCAN single point, 2 runs (18 atoms, 5×5×5 k-mesh, spin-polarised, light settings): 43 s to 1.9 min each on 16 vCPUs.", "Our DFT code, r²SCAN single point with band energies (36 atoms, 128 k-points, bands at 93 k-points, spin-polarised): 2.6 min on 16 vCPUs (AMD EPYC).", "Our DFT code, r²SCAN single point with density of states (36 atoms, 36 k-points, 288-point k-mesh for the density of states, spin-polarised): 1.8 min on 16 vCPUs (Intel Xeon).", "Our DFT code, r²SCAN+SOC single point with density of states (36 atoms, 36 k-points, 288-point k-mesh for the density of states): 3.4 min on 16 vCPUs (AMD EPYC).", "Together these used 8.0 vCPU-hours."]}}